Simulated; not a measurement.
{"formula": "Ca2PbO4", "space_group": "Pbam", "property": "band gap under pressure", "method": {"name": "r²SCAN, from cells of slightly less and more volume with the shape and atoms relaxed, at 0 K", "program": "dft", "known_error": "In our tests of r²SCAN on nine mostly stiff crystals without moments, the gap's dE/d ln V was on average 1.0 eV from the measured one and its dE/dP 7 meV per GPa, though a soft crystal's error per GPa can be many times that."}, "notes": ["The slopes leave out spin–orbit coupling, which can change them.", "The remaining notes are on the crystal's structure and ground state.", "The gap in r²SCAN is typically 20 to 30% too narrow, by our tests."], "values": {"gap_slope_with_pressure_meV_per_GPa": 22.9, "gap_slope_with_log_volume_eV": -2.68, "least_direct_gap_slope_with_log_volume_eV": -3.61, "hydrostatic_bulk_modulus_GPa": 117}, "structure": {"cell": {"a": 5.833, "b": 9.781, "c": 3.387}, "sites": [["Ca", "4g", 0.0723, 0.3184, 0], ["Pb", "2b", 0, 0, 0.5], ["O", "4g", 0.2397, 0.0479, 0], ["O", "4h", 0.1399, 0.7995, 0.5]], "relaxed_in": "r²SCAN", "starting_structure": "a measured one from the Crystallography Open Database"}, "ground_state": {"method": "r²SCAN", "program": "dft", "energy_above_hull_meV_per_atom": 0, "band_gap_eV": 1.96, "band_gap_with_spin_orbit_eV": 1.97, "magnetic_order": "none"}, "notes_on_the_results": {"notes": ["With 2% less and more volume (steps of 0.02 in ln V), and the shape and atoms relaxed, the pressure changes by +2.44 and −2.24 GPa, which is a bulk modulus of 117 GPa. Each 1% of volume changes a by 0.27%, b by 0.46% and c by 0.27%.", "The r²SCAN gap changes by +53 meV when squeezed and by −54 meV when stretched, so dE/d ln V is −2.68 eV and dE/dP is 22.9 meV per GPa.", "The least direct gap changes by +68 meV when squeezed and by −76 meV when stretched, so its dE/d ln V is −3.61 eV and its dE/dP is 30.8 meV per GPa."]}, "run_times": {"this_property": ["r²SCAN relaxation in a fixed cell, 6 runs (14 atoms, 210 k-points): from 9 s (2 steps) to 16 s (4 steps) on 16 vCPUs (AMD EPYC), summing to 82 s.", "r²SCAN single point with band energies, 3 runs (14 atoms, 48 k-points, bands at 87 k-points): 8 to 14 s each on 16 vCPUs (AMD EPYC), summing to 32 s.", "Together these used 30 vCPU-minutes."]}}